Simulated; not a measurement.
{"formula": "CsFeF3", "space_group": "C2/c", "property": "a calculation that gave no result", "of": {"calculation": "magnetocrystalline anisotropy", "settings": {"functional": "r2SCAN", "self-consistent": false}}, "method": {"name": "magnetocrystalline anisotropy, for the crystal as relaxed in r²SCAN+U (U = 2.5 eV on Fe)", "program": "dft"}, "notes": ["The remaining notes are on the crystal's structure and ground state.", "In our tests on five chlorides and bromides, the gap in r²SCAN with a U was up to 1.5 eV too narrow. We have tested no fluoride, whose gap may be several eV too narrow.", "r²SCAN+U can choose the wrong magnetic order, or give one to a crystal that really has none.", "With a U, an order of the d orbitals can distort a crystal far more than it really does."], "structure": {"cell": {"a": 6.135, "b": 10.73, "c": 14.889, "beta": 90.57}, "sites": [["Cs", "4e", 0, 0.0062, 0.25], ["Cs", "8f", 0.0036, 0.3315, 0.5962], ["Fe", "4a", 0, 0, 0], ["Fe", "8f", 0.0025, 0.3375, 0.1522], ["F", "4e", 0, 0.4827, 0.25], ["F", "8f", 0.0031, 0.1682, 0.0777], ["F", "8f", 0.2144, 0.2673, 0.2443], ["F", "8f", 0.2371, 0.0791, 0.9249], ["F", "8f", 0.2391, 0.4151, 0.419]], "relaxed_in": "r²SCAN+U (U = 2.5 eV on Fe)", "starting_structure": "a measured one from the Crystallography Open Database"}, "ground_state": {"method": "r²SCAN+U", "program": "dft", "energy_above_hull_meV_per_atom": 0, "magnetic_order": "ferrimagnetic"}, "notes_on_the_results": {"notes": ["The anisotropy is not settled, since the spins' response to spin–orbit coupling comes out unstable. An unstable response may be the method's fault, or the calculated collinear order may be no minimum.", "The remaining notes are on the crystal's structure and ground state.", "The crystal's relaxation began in space group P6_3/mmc with 30 atoms in the primitive cell, and didn't keep that symmetry."]}, "run_times": {"this_calculation": ["r²SCAN single point with force-theorem magnetic anisotropy, stopped by an error, 3 runs (30 atoms, 30 k-points, spin-polarised): 94 s to 6.6 min each on 16 vCPUs (AMD EPYC), summing to 12 min."]}}